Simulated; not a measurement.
{"material": "amorphous SiO₂/largely crystalline HfO₂ with an oxide layer of 50% Cs and 50% Te", "family": "dipole layers between amorphous silica and largely crystalline hafnia", "design": {"dopant": "Te", "codopant": "Cs", "share": 50}, "added_cations_1e14_per_cm2": {"Cs": 3.63, "Te": 3.63}, "method": "Learned potentials made this structure. NEP89 quenched the two films, and PET-MAD relaxed them, and then, with every mass set to 25 u, melted the middle of the stack at 5000 K, held it at 3200 K for 4.5 ps, cooled it to 1400 K in 9 ps and then to 100 K, and relaxed it. r²SCAN at 500 eV (PAW, Γ point, dipole correction) then relaxed it for up to 12 steps, towards 0.12 eV/Å. Atoms tagged 0 stayed where the potentials put them, and those tagged 2 moved as one body. The undoped stacks' and crystalline oxides' values were calculated beforehand in the DFT code, with the same PAW files. A threshold shift is the vacuum step of a blank, which is the same stack with a layer of HfO₂, less this stack's.", "check_against_measurements": "This method missed its check: for six elements, differences between mean shifts were 0.32 V off, where 0.25 was allowed and predicting no change gives 0.44. That supports a large change's direction, and not its size. The other quantities are unchecked. No measured shift was compared for Cs. No measured shift was compared for Te.", "limits": "There is no silicon channel, gate metal or fixed charge, and the layer was put at the interface by hand. The potentials have no explicit long-range electrostatics. PET-MAD's energies favour large dipoles more than r²SCAN's do, so it probably exaggerates differences between layers. The slab's free faces can set its gap. The melt's height is fixed by an assumed volume for each oxide, which the added thickness mostly repeats.", "note": "This is one small glass. Its step scatters from glass to glass by 0.6 to 1.2 V, depending on the layer, so only the mean of many is a prediction. A state's shares are as the DFT code divides it among the atoms, and another division would give other shares.", "zero_of_the_shifts": "The blank only adds HfO₂ to HfO₂, which should shift nothing, yet its vacuum step lies 0.26 ± 0.05 V from that of the stack with no layer, for an unknown cause. So the zero of these shifts is unsure by about that much, and those from the blank were mostly more negative than the measured ones.", "threshold_shift_of_all_cells_V": {"mean": -1.445, "standard_error": 0.093, "cells": 127, "mean_from_the_stack_with_no_layer": -1.183}, "r2SCAN": {"vacuum_step_hafnia_less_silica_eV": -0.429, "slab_gap_eV": 2.485, "highest_filled_state_shares": {"Si": 0.0, "O": 0.77, "Hf": 0.05, "Te": 0.18, "Cs": 0.0}, "lowest_empty_state_shares": {"Si": 0.03, "O": 0.45, "Hf": 0.0, "Te": 0.51, "Cs": 0.0}, "threshold_shift_V": -1.044, "largest_force_left_eV_per_angstrom": 0.102, "dopants": {"Cs": {"effective_coordination_number": 5.1, "oxygen_bond_angstrom": 3.089, "share_of_its_oxygens_on_Si": 0.4, "share_of_its_oxygens_on_Hf": 0.5}, "Te": {"effective_coordination_number": 3.31, "oxygen_bond_angstrom": 1.931, "share_of_its_oxygens_on_Si": 0.2, "share_of_its_oxygens_on_Hf": 0.67}}, "Si_O_Si_bridges": 46, "oxygens_on_one_Si": 4, "O_O_bonds": 0}, "structure_from_the_learned_potentials": {"cell_angstrom": [10.5, 10.5, 30.0], "elements": "Si Si O O O O O Si O O Si O O O Si O O O Si O O Si Si O O O O Si O O O O Si O Si O Si O Si O O O O O Si O Si Si Si O O Si Si O O O O O O Si O O O O O Si O Si Si O Si O O O O Hf O Hf Hf Hf O O O O O O Hf Hf Hf O O O Hf Hf Hf O O O O O Hf O O O O Hf Hf O O Hf O Hf O O O Hf Hf O O O Hf Hf O O Hf O Hf Hf O Hf O Hf O O O O O O O O O O O O O O O O Te O Cs O O Cs Te Te O Te Cs Cs O O", "tags": "000111010100000011001001000110110001111011011111100000000101101100010110222122122112112112122112112122221111222212121212121111222122111111112222111111111111111111", "positions_angstrom": [[7.484, 8.54, 6.067], [7.099, 0.85, 6.056], [1.597, 6.34, 5.725], [5.574, 0.21, 11.801], [6.491, 4.855, 9.666], [8.146, 9.784, 11.479], [4.735, 9.194, 8.734], [3.045, 8.793, 11.699], [6.748, 2.186, 5.189], [10.361, 0.614, 11.022], [2.865, 2.581, 6.192], [6.34, 3.605, 7.3], [8.898, 7.745, 6.114], [1.711, 3.65, 5.755], [1.023, 4.974, 6.366], [5.766, 0.5, 6.955], [2.908, 4.508, 12.91], [8.106, 4.524, 11.717], [5.43, 6.338, 5.83], [4.28, 2.982, 5.552], [5.467, 4.424, 12.064], [6.027, 9.98, 8.206], [9.657, 0.68, 7.886], [10.339, 3.18, 11.252], [5.428, 6.012, 7.446], [2.886, 7.628, 7.682], [1.308, 4.886, 7.968], [3.916, 3.81, 11.955], [1.433, 6.454, 10.167], [9.919, 5.189, 6.174], [6.693, 0.248, 9.452], [10.345, 5.891, 12.101], [6.574, 5.019, 8.082], [10.076, 2.051, 8.68], [5.82, 3.424, 5.759], [1.841, 1.943, 10.021], [5.837, 1.171, 10.456], [4.069, 2.199, 12.358], [0.689, 7.16, 11.436], [6.456, 7.503, 5.401], [4.441, 1.423, 9.691], [9.775, 5.051, 9.684], [7.07, 8.876, 7.615], [1.845, 7.844, 12.355], [6.678, 4.077, 11.07], [6.701, 2.473, 10.809], [9.647, 4.664, 11.24], [4.305, 0.684, 12.905], [9.493, 9.78, 10.602], [3.097, 2.569, 7.791], [2.08, 8.963, 5.595], [1.762, 10.338, 6.426], [2.645, 7.499, 6.077], [8.332, 1.097, 7.075], [2.472, 10.2, 7.87], [7.482, 9.965, 5.255], [10.321, 6.966, 8.125], [2.63, 8.887, 10.126], [4.007, 6.961, 5.388], [0.53, 5.828, 9.004], [3.027, 10.27, 12.382], [2.395, 1.121, 5.671], [9.408, 9.985, 8.976], [3.614, 3.786, 10.303], [0.201, 0.15, 6.755], [9.241, 6.435, 7.004], [7.943, 5.784, 7.695], [0.25, 1.972, 10.204], [3.154, 8.936, 8.603], [10.21, 8.351, 10.944], [3.234, 2.483, 9.405], [5.884, 4.93, 5.103], [5.668, 4.192, 22.881], [5.671, 7.693, 22.874], [8.196, 0.699, 23.075], [0.19, 7.652, 20.784], [8.193, 7.697, 23.072], [4.412, 0.692, 24.458], [5.371, 0.777, 20.718], [9.662, 4.195, 24.47], [2.942, 7.689, 23.065], [4.287, 2.484, 21.03], [7.874, 2.778, 17.238], [0.421, 0.705, 22.877], [9.456, 2.498, 20.937], [6.813, 5.957, 21.206], [4.413, 4.19, 24.464], [7.964, 2.41, 19.391], [2.86, 9.373, 19.534], [5.702, 2.444, 24.838], [6.856, 4.217, 19.325], [0.418, 4.193, 22.887], [9.662, 7.696, 24.459], [8.034, 5.924, 19.425], [0.039, 4.207, 20.853], [3.262, 2.438, 24.893], [9.268, 7.696, 19.2], [2.498, 9.476, 17.374], [0.454, 9.447, 24.821], [6.549, 0.987, 19.114], [1.83, 9.443, 23.354], [0.42, 7.691, 22.876], [2.946, 0.696, 23.068], [3.263, 9.44, 24.879], [1.544, 6.012, 21.238], [0.08, 0.738, 20.767], [5.412, 4.206, 20.751], [9.564, 4.232, 18.93], [8.512, 5.951, 24.892], [9.665, 0.697, 24.461], [5.673, 0.703, 22.879], [1.826, 2.443, 23.367], [10.064, 4.229, 15.979], [5.702, 9.444, 24.826], [4.013, 4.175, 19.167], [7.078, 5.945, 23.363], [0.825, 4.187, 17.615], [8.194, 4.196, 23.084], [4.27, 5.94, 20.964], [3.264, 5.946, 24.889], [5.392, 7.63, 20.729], [7.081, 9.447, 23.362], [1.536, 2.285, 21.146], [4.022, 7.68, 19.12], [2.831, 2.494, 19.51], [6.819, 2.434, 21.212], [4.411, 7.69, 24.453], [1.826, 5.94, 23.366], [8.515, 9.446, 24.89], [2.79, 6.005, 19.457], [0.452, 5.947, 24.838], [7.078, 2.447, 23.369], [1.274, 0.466, 19.095], [0.553, 0.81, 16.09], [6.878, 9.454, 21.104], [1.542, 9.488, 21.209], [1.527, 4.23, 19.558], [6.754, 7.581, 19.217], [9.48, 9.432, 20.944], [7.952, 5.769, 17.284], [8.514, 2.445, 24.897], [5.702, 5.944, 24.83], [0.454, 2.442, 24.84], [2.942, 4.192, 23.081], [4.472, 8.121, 11.992], [4.36, 9.424, 20.956], [3.843, 0.724, 19.242], [1.517, 7.718, 19.332], [8.177, 4.287, 16.168], [6.745, 8.533, 13.642], [5.676, 9.217, 16.404], [2.081, 2.71, 17.587], [4.663, 0.536, 14.404], [3.037, 6.583, 14.781], [0.694, 10.061, 17.382], [8.097, 9.318, 19.515], [9.47, 5.913, 20.942], [6.507, 8.615, 11.87], [4.754, 2.621, 16.35], [1.15, 2.255, 13.823], [2.048, 5.678, 17.502], [9.203, 0.74, 19.187]]}, "structure_after_r2SCAN": {"cell_angstrom": [10.5, 10.5, 30.0], "elements": "Si Si O O O O O Si O O Si O O O Si O O O Si O O Si Si O O O O Si O O O O Si O Si O Si O Si O O O O O Si O Si Si Si O O Si Si O O O O O O Si O O O O O Si O Si Si O Si O O O O Hf O Hf Hf Hf O O O O O O Hf Hf Hf O O O Hf Hf Hf O O O O O Hf O O O O Hf Hf O O Hf O Hf O O O Hf Hf O O O Hf Hf O O Hf O Hf Hf O Hf O Hf O O O O O O O O O O O O O O O O Te O Cs O O Cs Te Te O Te Cs Cs O O", "tags": "000111010100000011001001000110110001111011011111100000000101101100010110222122122112112112122112112122221111222212121212121111222122111111112222111111111111111111", "positions_angstrom": [[7.484, 8.54, 6.067], [7.099, 0.85, 6.056], [1.597, 6.34, 5.725], [5.57, 0.218, 11.783], [6.492, 4.854, 9.662], [8.138, 9.758, 11.463], [4.735, 9.194, 8.734], [3.024, 8.802, 11.695], [6.748, 2.186, 5.189], [10.35, 0.611, 11.017], [2.865, 2.581, 6.192], [6.34, 3.605, 7.3], [8.898, 7.745, 6.114], [1.711, 3.65, 5.755], [1.023, 4.974, 6.366], [5.766, 0.5, 6.955], [2.873, 4.541, 12.842], [8.101, 4.521, 11.711], [5.43, 6.338, 5.83], [4.28, 2.982, 5.552], [5.456, 4.43, 12.05], [6.027, 9.98, 8.206], [9.657, 0.68, 7.886], [10.335, 3.181, 11.241], [5.428, 6.012, 7.446], [2.886, 7.628, 7.682], [1.308, 4.886, 7.968], [3.904, 3.822, 11.93], [1.432, 6.441, 10.172], [9.919, 5.189, 6.174], [6.695, 0.253, 9.444], [10.33, 5.896, 12.097], [6.574, 5.019, 8.082], [10.076, 2.051, 8.68], [5.82, 3.424, 5.759], [1.84, 1.941, 10.021], [5.833, 1.177, 10.444], [4.07, 2.213, 12.34], [0.686, 7.156, 11.436], [6.456, 7.503, 5.401], [4.436, 1.413, 9.679], [9.768, 5.054, 9.681], [7.07, 8.876, 7.615], [1.831, 7.855, 12.357], [6.673, 4.079, 11.067], [6.702, 2.476, 10.797], [9.644, 4.664, 11.238], [4.288, 0.691, 12.871], [9.492, 9.773, 10.595], [3.097, 2.569, 7.791], [2.08, 8.963, 5.595], [1.762, 10.338, 6.426], [2.645, 7.499, 6.077], [8.332, 1.097, 7.075], [2.472, 10.2, 7.87], [7.482, 9.965, 5.255], [10.321, 6.966, 8.125], [2.626, 8.866, 10.117], [4.007, 6.961, 5.388], [0.528, 5.826, 9.007], [3.005, 10.3, 12.324], [2.395, 1.121, 5.671], [9.405, 9.983, 8.968], [3.627, 3.786, 10.273], [0.201, 0.15, 6.755], [9.241, 6.435, 7.004], [7.943, 5.784, 7.695], [0.248, 1.969, 10.206], [3.154, 8.936, 8.603], [10.217, 8.346, 10.92], [3.231, 2.476, 9.401], [5.884, 4.93, 5.103], [5.749, 4.073, 22.745], [5.751, 7.574, 22.738], [8.276, 0.58, 22.939], [0.272, 7.528, 20.655], [8.274, 7.578, 22.936], [4.492, 0.573, 24.322], [5.448, 0.669, 20.577], [9.742, 4.076, 24.334], [3.022, 7.57, 22.929], [4.36, 2.374, 20.903], [8.004, 2.663, 17.097], [0.502, 0.586, 22.741], [9.536, 2.381, 20.801], [6.895, 5.831, 21.071], [4.494, 4.071, 24.328], [8.046, 2.301, 19.258], [2.946, 9.252, 19.418], [5.782, 2.325, 24.702], [6.936, 4.102, 19.178], [0.498, 4.074, 22.751], [9.742, 7.577, 24.323], [8.122, 5.802, 19.292], [0.122, 4.085, 20.724], [3.343, 2.319, 24.757], [9.35, 7.58, 19.074], [2.618, 9.33, 17.24], [0.534, 9.328, 24.685], [6.598, 0.92, 18.953], [1.911, 9.324, 23.218], [0.5, 7.572, 22.74], [3.026, 0.577, 22.932], [3.344, 9.321, 24.743], [1.623, 5.892, 21.1], [0.156, 0.61, 20.635], [5.499, 4.091, 20.618], [9.646, 4.118, 18.799], [8.593, 5.832, 24.756], [9.746, 0.578, 24.326], [5.753, 0.584, 22.743], [1.907, 2.324, 23.231], [10.149, 4.133, 15.85], [5.782, 9.325, 24.69], [4.105, 4.058, 19.032], [7.158, 5.826, 23.227], [0.917, 4.076, 17.496], [8.274, 4.077, 22.948], [4.352, 5.82, 20.836], [3.344, 5.826, 24.754], [5.481, 7.508, 20.593], [7.161, 9.328, 23.226], [1.608, 2.159, 20.998], [4.11, 7.56, 18.996], [2.916, 2.394, 19.391], [6.898, 2.318, 21.074], [4.491, 7.571, 24.317], [1.906, 5.821, 23.23], [8.595, 9.327, 24.754], [2.881, 5.891, 19.333], [0.533, 5.828, 24.702], [7.158, 2.328, 23.233], [1.312, 0.275, 18.934], [0.665, 0.558, 15.913], [6.972, 9.346, 20.942], [1.626, 9.37, 21.077], [1.616, 4.118, 19.427], [6.838, 7.44, 19.083], [9.554, 9.305, 20.81], [8.062, 5.657, 17.141], [8.595, 2.326, 24.761], [5.782, 5.825, 24.694], [0.534, 2.323, 24.705], [3.023, 4.073, 22.945], [4.457, 8.146, 12.004], [4.451, 9.308, 20.819], [3.902, 0.61, 19.124], [1.595, 7.6, 19.197], [8.273, 4.174, 16.042], [6.749, 8.465, 13.575], [5.736, 9.173, 16.387], [2.133, 2.581, 17.459], [4.649, 0.498, 14.361], [3.161, 6.615, 14.793], [0.805, 9.848, 17.23], [8.193, 9.202, 19.362], [9.549, 5.789, 20.813], [6.478, 8.617, 11.825], [4.891, 2.491, 16.377], [1.177, 2.22, 13.822], [2.153, 5.55, 17.37], [9.252, 0.603, 19.077]]}, "run_times": ["melt and quench of 2 cells with the learned potential PET-MAD, 64 runs (162 atoms): 2,031 to 5,428 s each on 4 vCPUs (AMD EPYC, Intel Xeon).", "r²SCAN relaxation, 127 runs (162 atoms): 138 to 1,164 s each on 16 vCPUs (AMD EPYC, Intel Xeon).", "HSE06 single point, 4 runs (162 atoms): 661 to 1,314 s each on 16 vCPUs (AMD EPYC, Intel Xeon)."]}